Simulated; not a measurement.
{"formula": "Ni2UO2(PO4)2", "space_group": "C2/m", "property": "electric field gradients and quadrupole couplings", "method": {"name": "r²SCAN+U (U = 2.4 eV on Ni and 1 eV on uranium)", "program": "our DFT code", "known_error": "In our tests on 74 crystals, none a known magnet or with a U, 83 quadrupole couplings lay typically 10% from the measured ones, but small ones can be far off, and in four salts with nearly degenerate d orbitals Fe's Mössbauer splittings were mostly 1.6 to 3 times too large."}, "notes": ["The gradients are for atoms at rest. Vzz is the tensor's principal value of largest size. A coupling is the size of eQVzz/h, for the isotope's tabulated quadrupole moment Q (Stone, IAEA, INDC(NDS)-0833, 2021). A site's number counts its element's sites in the structure's order.", "Spin–orbit coupling is left out, which can move the gradients at and beside U. In our tests it moved some heavy elements' by next to nothing, and Bi's in Bi₂Se₃ by over half.", "The gradient at Ni is less sure than the known error says. In our repeats of gradients over 0.3 × 10²¹ V/m² that passed our other checks, our DFT code's and VASP's sizes differed by over a quarter at 17 of 48 sites of Ni and 12 of 44 of Ir, against 4% of all others.", "The gradients are those of the magnetic state, whose order, uneven filling of the orbitals or slight distortion can give a site a gradient or an asymmetry that the structure's symmetry forbids. Where it makes a site's atoms differ, the largest is given. An NQR line leaves out the hyperfine field of that order, which would split it.", "The remaining notes are on the crystal's structure and ground state.", "In our tests on oxides of divalent Mn or Ni, the gap in r²SCAN with a U was mostly too narrow, by up to 1.8 eV.", "With spin–orbit coupling a gap in r²SCAN+U is usually too narrow, so it needn't be nearer the real one than the gap without.", "r²SCAN+U can choose the wrong magnetic order, or give one to a crystal that really has none."], "caution": "Some of these results are doubtful; see the notes after them.", "values": {"sites": {"Ni": {"Vzz_1e21_V_per_m2": 5.69, "asymmetry": 0.28, "isotope": "61Ni", "quadrupole_coupling_size_MHz": 22.3, "highest_NQR_line_MHz": 11.3}, "U": {"Vzz_1e21_V_per_m2": null}, "P": {"Vzz_1e21_V_per_m2": -0.93, "asymmetry": 0.36}, "O1": {"Vzz_1e21_V_per_m2": 3.69, "asymmetry": 0.9, "Vzz_axis": "along a (towards a neighbouring U)", "isotope": "17O", "quadrupole_coupling_size_MHz": 2.29, "highest_NQR_line_MHz": 0.614}, "O2": {"Vzz_1e21_V_per_m2": 9.27, "asymmetry": 0.68, "Vzz_axis": "towards a neighbouring P", "isotope": "17O", "quadrupole_coupling_size_MHz": 5.74, "highest_NQR_line_MHz": 1.6}, "O3": {"Vzz_1e21_V_per_m2": 9.63, "asymmetry": 0.7, "Vzz_axis": "towards a neighbouring P", "isotope": "17O", "quadrupole_coupling_size_MHz": 5.96, "highest_NQR_line_MHz": 1.66}, "O4": {"Vzz_1e21_V_per_m2": 9.0, "asymmetry": 0.22, "Vzz_axis": "towards a neighbouring P", "isotope": "17O", "quadrupole_coupling_size_MHz": 5.57, "highest_NQR_line_MHz": 1.66}}}, "structure": {"cell": {"a": 13.77, "b": 5.634, "c": 5.116, "beta": 109.54}, "sites": [["Ni", "4e", 0.25, 0.25, 0], ["U", "2a", 0, 0, 0], ["P", "4i", 0.3672, 0, 0.6072], ["O", "4i", 0.1259, 0, 0.9283], ["O", "4i", 0.2867, 0, 0.7555], ["O", "4i", 0.3167, 0, 0.2912], ["O", "8j", 0.0646, 0.2782, 0.3078]], "relaxed_in": "r²SCAN+U (U = 2.4 eV on Ni and 1 eV on uranium)", "starting_structure": "a guess, made by putting other elements into another crystal's structure, and relaxing or resizing it with learned potentials"}, "ground_state": {"method": "r²SCAN+U", "program": "our DFT code", "energy_above_hull_meV_per_atom": 0, "magnetic_order": "antiferromagnetic"}, "notes_on_the_results": {"notes": ["In 10²¹ V/m², Vzz comes out as +58.3 (asymmetry 0.19) at U. That isn't given as a value, since the f shell may be partly filled, and this calculation can't be relied on for which of its orbitals are filled.", "By Löwdin's projections, O2's p orbital along the axis of Vzz holds 1.58 electrons, and the two across it 1.80 each on average; O3's p orbital along the axis of Vzz holds 1.57 electrons, and the two across it 1.81 each on average; O4's p orbital along the axis of Vzz holds 1.52 electrons, and the two across it 1.74 each on average. These counts move charge from anions to cations, so they compare only between sites with like neighbours, and to about 0.03 electron. In our tests such counts followed large changes of a gradient, but not always those of about 10%.", "Where the asymmetry is near 1, Vzz's sign and axis say little."]}, "run_times": {"this_property": ["Our DFT code, r²SCAN+U single point with electric field gradients (30 atoms, 120 k-points, spin-polarised): 30 s on 16 vCPUs (AMD EPYC).", "Our DFT code, r²SCAN+U single point (30 atoms, 120 k-points, spin-polarised): 78 s on 16 vCPUs (Intel Xeon).", "Together these used 29 vCPU-minutes."]}}